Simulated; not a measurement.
{"formula": "TlHgAsS3", "space_group": "Cmce", "property": "Seebeck coefficient against doping and temperature", "of": {"carriers": "holes"}, "method": {"name": "Boltzmann equation at a constant relaxation time, on HSE06's bands with spin–orbit coupling, as our own script fitted them to its levels and r²SCAN's", "program": "The DFT code and BoltzTraP2 26.3.1", "known_error": "In our only tests with gaps over 1 eV in r²SCAN, on three oxides and TiCoSb, whose gaps reach 2.2 eV, it fell short of all 14 measured coefficients, typically by a third. Our checks add no k-points between the lines that a note describes, so a value can occasionally be off by several times what they show, above all where many bands cross near an edge, as in a supercell."}, "notes": ["Each mass is that of one parabolic band with as many holes and the same conductivity or Seebeck coefficient.", "The values without an axis are for grains of all orientations side by side.", "While one sign of carrier conducts, the coefficient depends on how the relaxation time changes with energy, and not on its length. The second set of values has scattering in proportion to the density of states, which in doped crystals missed measurements by more, nearly always falling short, and sometimes had the wrong sign.", "The highest power factor is sought among the dopings of 10¹⁷ to 10²¹ per cm³ that give the coefficient the carriers' own sign, and leave the Fermi level within 0.5 eV of the gap.", "Doping only moves the Fermi level in the static crystal's bands, which is crude at 10²¹ per cm³. Phonon drag and polarons are left out, and whether the crystal can be so doped or so heated isn't calculated.", "The remaining notes are on the crystal's structure and ground state.", "The gap in r²SCAN+rVV10 is typically 20 to 30% too narrow, by our tests."], "caution": "The crystal's structure or ground state is in some doubt; see the notes after the results.", "values": {"net_doping_per_cm3": [1e+18, 1e+19, 1e+20, 1e+21], "seebeck_coefficient_microvolt_per_K": {"300 K": [584, 388, 209, 70], "600 K": [692, 494, 300, 122], "900 K": [739, 541, 344, 154]}, "seebeck_coefficient_with_scattering_by_density_of_states_microvolt_per_K": {"300 K": [506, 309, 132, 40], "600 K": [619, 422, 232, 79], "900 K": [679, 481, 286, 110]}, "seebeck_coefficient_by_axis_microvolt_per_K": {"a": {"300 K": [567, 371, 192, 66], "600 K": [677, 479, 286, 116], "900 K": [728, 530, 333, 147]}, "b": {"300 K": [609, 414, 244, 88], "600 K": [730, 532, 336, 144], "900 K": [768, 570, 372, 174]}, "c": {"300 K": [null, null, null, null], "600 K": [null, null, null, null], "900 K": [null, null, null, null]}}, "conductivity_over_relaxation_time_1e18_per_ohm_m_s": {"300 K": [0.02, 0.2, 1.9, 18], "600 K": [0.018, 0.18, 1.8, 16], "900 K": [0.016, 0.16, 1.6, 15]}, "conductivity_over_relaxation_time_by_axis_1e18_per_ohm_m_s": {"a": {"300 K": [0.032, 0.31, 2.9, 22], "600 K": [0.025, 0.25, 2.4, 20], "900 K": [0.021, 0.21, 2.0, 18]}, "b": {"300 K": [0.013, 0.13, 1.3, 18], "600 K": [0.015, 0.15, 1.6, 18], "900 K": [0.016, 0.16, 1.6, 17]}, "c": {"300 K": [null, null, null, null], "600 K": [null, null, null, null], "900 K": [null, null, null, null]}}, "undoped_seebeck_coefficient_microvolt_per_K": {"900 K": -576}, "undoped_seebeck_coefficient_with_scattering_by_density_of_states_microvolt_per_K": {"900 K": -1048}, "undoped_seebeck_coefficient_by_axis_microvolt_per_K": {"a": {"900 K": -63}, "b": {"900 K": null}, "c": {"900 K": -1000}}, "undoped_conductivity_over_relaxation_time_1e18_per_ohm_m_s": {"900 K": 2.4e-05}, "undoped_conductivity_over_relaxation_time_by_axis_1e18_per_ohm_m_s": {"a": {"900 K": 1.8e-05}, "b": {"900 K": 1.3e-05}, "c": {"900 K": 4.1e-05}}, "undoped_carriers_of_each_sign_per_cm3": {"900 K": 400000000000000.0}, "fermi_level_below_the_valence_band_top_eV": {"300 K": [-0.11, -0.05, 0.02, 0.15], "600 K": [-0.28, -0.16, -0.04, 0.13], "900 K": [-0.48, -0.3, -0.11, 0.1]}, "conductivity_mass_in_electron_masses": {"300 K": [1.4, 1.4, 1.5, 1.6], "600 K": [1.6, 1.6, 1.6, 1.7], "900 K": [1.8, 1.8, 1.8, 1.9]}, "seebeck_mass_in_electron_masses": {"300 K": [2.0, 2.0, 2.2, 2.4], "600 K": [2.3, 2.3, 2.4, 2.3], "900 K": [2.2, 2.2, 2.2, 2.1]}, "highest_power_factor_over_relaxation_time_1e10_W_per_m_K2_s": {"300 K": 11, "600 K": 26, "900 K": 35}, "doping_at_that_power_factor_per_cm3": {"300 K": 4e+20, "600 K": 6e+20, "900 K": 8e+20}, "seebeck_coefficient_at_that_power_factor_microvolt_per_K": {"300 K": 123, "600 K": 156, "900 K": 172}, "gap_of_these_bands_eV": 2.03}, "structure": {"cell": {"a": 8.156, "b": 9.096, "c": 16.223}, "sites": [["Tl", "8f", 0, 0.1627, 0.0498], ["Hg", "8e", 0.25, 0.3313, 0.25], ["As", "8f", 0, 0.0768, 0.3917], ["S", "8f", 0, 0.1403, 0.2591], ["S", "16g", 0.2191, 0.0774, 0.606]], "relaxed_in": "r²SCAN+rVV10", "starting_structure": "a measured one from the Crystallography Open Database"}, "ground_state": {"method": "r²SCAN+rVV10", "program": "dft", "energy_above_hull_meV_per_atom": 1, "magnetic_order": "none"}, "notes_on_the_results": {"notes": ["The bands are r²SCAN's, corrected by a fit to HSE06's own levels at 34 k-points. Near the edges the fit misses a point that is left out of it by about 6 meV, on average.", "The bands have a gap of 2.03 eV, against a gap of 1.51 eV in r²SCAN with spin–orbit coupling.", "The sums count the calculated bands' states within 1.2 eV of the band edges, with BoltzTraP2's limit on the Fermi function's argument (fd._FD_XMAX) set to 60. For the second set, our script finds the mean squared velocity at each energy in bins of 0.005 meV, on up to eight randomly shifted k-meshes.", "BoltzTraP2 interpolated the bands from 620 k-points that symmetry leaves distinct, and misses further points near the edges by about 2 meV. The crystal's lattice planes lie up to 16.2 Å apart, so each k-point near a band edge was put on a line of 16 across the zone, at right angles to those planes. As a check, the sums were repeated with lines of half as many, and with a Fourier series that is smoother from one line to the next, each time with other random shifts. That changes the given tables of Seebeck coefficients and conductivities by 4% or less, with a coefficient's size taken as at least 86 μV/K and at most 500. Any that it changes by over 5%, or doesn't give, is null, as is an axis's coefficient wherever its conductivity is. So is any mass or power factor that rests on one, or itself changes by over 10%, or whose best doping isn't settled.", "The undoped values hang on the gap, and the coefficient above all on the assumption that electrons and holes have the same relaxation time. At 900 K they hold only for a perfect crystal, since a real one's defects can outnumber so few carriers. At 300 and 600 K so few carriers cross the gap that they aren't given.", "The remaining notes are on the crystal's structure and ground state.", "Learned potentials relaxed some other structures of this formula and put them higher, and DFT didn't calculate them, so one may still be lower."]}, "run_times": {"this_property": ["r²SCAN single point (24 atoms, 16 k-points): 20 s on 4 vCPUs (AMD EPYC).", "r²SCAN single point (24 atoms, 64 k-points): 12 s on 16 vCPUs (AMD EPYC).", "r²SCAN single point with band energies, 2 runs (24 atoms, 16 k-points): 13 s (bands at 24 k-points) and 14 s (bands at 41 k-points) on 16 vCPUs (AMD EPYC).", "r²SCAN single point with band energies, 2 runs (24 atoms, 16 k-points, bands at 10 k-points): 29 to 38 s each on 4 vCPUs (AMD EPYC).", "r²SCAN+SOC single point with band energies, 9 runs (24 atoms, 16 k-points): from 25 s (bands at 4 k-points) to 88 s (bands at 44 k-points) on 16 vCPUs (Intel Xeon), summing to 7.8 min.", "Gaussian-process model of a hybrid's correction to the bands, 3 runs: 1 to 2 s each on 4 vCPUs, summing to 4 s.", "HSE06+SOC single point with band energies, 5 runs (24 atoms, 9 k-points, bands at 6 k-points, light settings): 1.8 to 3.6 min each on 32 vCPUs (Intel Xeon), summing to 13 min.", "r²SCAN+SOC single point with band energies, 8 runs (24 atoms, 16 k-points): from 53 s to 3.4 min (both of those: bands at 56 k-points) on 16 vCPUs (Intel Xeon), summing to 16 min.", "BoltzTraP2, band interpolation and Boltzmann transport, 3 runs (24 atoms, 18 bands): from 18 s (336 irreducible k-points) to 19 s (620 irreducible k-points) on 4 vCPUs (Intel Xeon), summing to 56 s.", "Together these used 14 vCPU-hours."]}}